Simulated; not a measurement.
{"formula": "CaNi4Sb12", "space_group": "Im-3", "property": "plasma frequency and Fermi velocity", "method": {"name": "r²SCAN", "program": "The DFT code and BoltzTraP2 26.3.1", "known_error": "In our tests on 28 metals, its plasma frequencies missed the measured ones by 13% in the median and were mostly too high, most of all in the magnets Fe and FeSn, at 1.7 and 2.6 times the measured."}, "notes": ["BoltzTraP2 interpolated the bands from 533 irreducible k-points. The sums over the Fermi surface are at 300 K, without spin–orbit coupling. The plasma frequency is Drude's, unscreened. All electrons are taken to have one mean free path λ, which isn't calculated. Correlations that make electrons heavier are left out."], "values": {"plasma_frequency_eV": 3.41, "rms_fermi_velocity_1e5_m_per_s": 3.82, "resistivity_times_mean_free_path_1e-16_ohm_m2": 18.1}, "structure": {"cell": {"a": 9.266}, "sites": [["Ca", "2a", 0, 0, 0], ["Ni", "8c", 0.25, 0.25, 0.25], ["Sb", "24g", 0, 0.16, 0.3367]], "relaxed_in": "r²SCAN", "starting_structure": "a calculated one from the Alexandria database"}, "ground_state": {"method": "r²SCAN", "program": "dft", "energy_above_hull_meV_per_atom": 59, "magnetic_order": "none"}, "notes_on_the_results": {"notes": ["On their own k-mesh, these sums have 0.71 states per eV and atom at the Fermi level."]}, "run_times": {"this_property": ["r²SCAN single point with band energies (17 atoms, 5×5×5 k-mesh, bands at 18 k-points): 32 s on 4 vCPUs (Intel Xeon).", "r²SCAN single point with band energies, 8 runs (17 atoms, 5×5×5 k-mesh): from 8 s (bands at 35 k-points) to 54 s (bands at 213 k-points) on 16 vCPUs, summing to 4.3 min.", "BoltzTraP2, band interpolation and Boltzmann transport, 5 runs (17 atoms, 6 bands): from 3 s (18 irreducible k-points) to 5 s (533 irreducible k-points) on 4 vCPUs (Intel Xeon), summing to 19 s.", "Together these used 73 vCPU-minutes."]}}